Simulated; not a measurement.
{"formula": "Co2TiGa", "space_group": "Fm-3m", "property": "relaxed structure and ground state", "method": {"name": "r²SCAN+D3", "program": "dft", "in_general": "The crystal is relaxed with density functional theory in a plane-wave PAW code, using r²SCAN+D3, with spin. That is r²SCAN, a meta-GGA functional, with the D3(BJ) correction for dispersion forces. DFT starts from a learned potential's guess (PET-MAD or PET-OMat) where that lies near the starting structure, and from the starting structure too where the guess goes far. A few collinear magnetic orders are tried wherever a moment survives, and the relaxation keeps the starting symmetry unless such an order lowers it. All this is at 0 K, for perfectly ordered crystals, without zero-point energy, spin–orbit coupling or a Hubbard U. D3 adds an attraction between pairs of atoms, whose strength goes by their elements and their numbers of neighbours. It is used with Becke–Johnson damping and without its three-body term. D4 has one, but its pair terms differ too, since they depend on charges and have other fitted numbers. In the binding between layers, chains or molecules, that difference outweighed the triples in about half of 38 crystals that we compared. For some elements the pairs' strength can change abruptly with the number of neighbours, which put steps of up to 75 meV per atom in the energies of their measured crystals as we scaled the cells. Such steps turned up with Cr, Mn, Fe, Co, Ni, Ge, Mo, Tc, Ru, Pd, In, Sn, W, Re, Tl and Pb, though seldom with some of them.", "caveats": ["In our tests, without D3, r²SCAN made most magnetic metals' net moments too large, a few by over half. A weak moment can be several times too large, and even a large one may not be real.", "r²SCAN puts the magnetic metals Cr, Fe and Co too low in energy beside many of their compounds, so one that has been made can seem unstable, most of all where that element is among its competing phases. In our tests, the formation energies of CoSb, Co₂P, Zr₂Co, HfCo₂, FeGe, FeSi and Cr₃Si lay about 0.1 to 0.2 eV per atom above measured ones, but those of Pt's alloys with Cr or Fe (CrPt₃, FePt, FePt₃ and Fe₃Pt) lay about as far below."]}, "notes": ["r²SCAN puts the magnetic metals Cr, Fe and Co too low in energy beside many of their compounds, so one that has been made can seem unstable, most of all where that element is among its competing phases. In our tests, the formation energies of CoSb, Co₂P, Zr₂Co, HfCo₂, FeGe, FeSi and Cr₃Si lay about 0.1 to 0.2 eV per atom above measured ones, but those of Pt's alloys with Cr or Fe (CrPt₃, FePt, FePt₃ and Fe₃Pt) lay about as far below.", "In our tests, without D3, r²SCAN made most magnetic metals' net moments too large, a few by over half. A weak moment can be several times too large, and even a large one may not be real.", "The dispersion term of r²SCAN+D3 can change abruptly with an atom's number of neighbours. As we scaled measured crystals' cells, this put steps of up to 15 meV per atom in the energies of some with Co. We didn't check this crystal or its elements' references for such a step. One could make its cell and energy wrong."], "values": {"volume_Å3_per_atom": 12.09, "density_g_per_cm3": 8.08, "formation_energy_eV_per_atom": -0.537, "band_gap_eV": 0.0, "magnetic_order": "antiferromagnetic", "net_spin_moment_μB_per_formula_unit": 0.0, "largest_atomic_spin_moment_μB": 1.14}, "structure": {"cell": {"a": 5.784}, "sites": [["Co", "8c", 0.25, 0.25, 0.25], ["Ti", "4a", 0, 0, 0], ["Ga", "4b", 0.5, 0.5, 0.5]], "relaxed_in": "r²SCAN+D3", "starting_structure": "a measured one from the Crystallography Open Database", "before_relaxation": {"space_group": "Fm-3m", "cell": {"a": 5.848}, "sites": [["Co", "8c", 0.25, 0.25, 0.25], ["Ti", "4a", 0, 0, 0], ["Ga", "4b", 0.5, 0.5, 0.5]]}}, "measured": ["Measured at an unlisted temperature: a = 5.848 Å (Ooiwa, Journal of the Physical Society of Japan 54, 1581, 1985; COD 1525031). The relaxed volume is 3.2% smaller."], "notes_on_the_results": {"notes": ["Relaxed Co₂TiGa: space group Fm-3m, 4 atoms in the primitive cell, 12.09 Å³ per atom, 8.08 g/cm³", "Neighbours: Co has 4 Ga at 2.50 Å, 4 Ti at 2.50 Å and 6 Co at 2.89 Å. Ti has 8 Co at 2.50 Å and 6 Ga at 2.89 Å. Ga has 8 Co at 2.50 Å and 6 Ti at 2.89 Å.", "Formation energy: −0.537 eV per atom, from ferromagnetic fcc Co (space group Fm-3m; r²SCAN+D3 puts this form 24 meV per atom lower than hcp Co), ω-Ti (space group P6/mmm; r²SCAN+D3 puts this form 22 meV per atom lower than hcp Ti) and α-Ga (space group Cmce).", "Magnetism: antiferromagnetic, with no net moment. Spins are opposed in 1/3 of the Co–Co pairs at 2.89 Å and in 2/3 at 4.09 Å. The spins form alternating (100) layers, 2.9 Å apart. The moments within atomic spheres, whose radii are about 0.4 of each atom's shortest bond and so grow with it, are Co ±1.14 μB.", "This is the lowest state found from eight collinear starts. On the structure relaxed from parallel spins, rougher runs with fewer k-points give the states these energies in meV per Co, by the share of pairs that are opposed: this order (1/3 of Co–Co at 2.88 Å), −25; parallel (0.8 μB on Co and 0.3 μB on Ti), 0; 2/3 of Co–Co at 2.88 Å (0.8 μB on Co), +73. With each relaxed and with the full k-points, this state lies 36 meV per Co below parallel spins. The list leaves out further states, from +73 up.", "This order strains the crystal by up to 2.5%, which is averaged out in the structure above.", "Band gap (r²SCAN+D3): none, so it is a metal. Its electrons could fill whole bands, but these overlap the next by at least 1.92 eV. The density of states at the Fermi level, averaged over about 0.1 eV, is 0.26 per eV per atom."]}, "run_times": {"this_calculation": ["r²SCAN+D3 single point, 2 runs (4 atoms, spin-polarised): 3 s (6×6×6 k-mesh) and 15 s (9×9×9 k-mesh, light settings) on 4 vCPUs (AMD EPYC).", "r²SCAN+D3 relaxation (4 atoms, 9×9×9 k-mesh, spin-polarised, 5 steps): 4 s on 4 vCPUs (AMD EPYC).", "r²SCAN+D3 relaxation, 2 runs (spin-polarised): 6 s (4 atoms, 16×16×16 k-mesh, 4 steps) and 18 s (8 atoms, 392 k-points, 6 steps) on 16 vCPUs.", "r²SCAN+D3 single point, 10 runs: from 3 s (4 atoms, 9×9×9 k-mesh, spin-polarised, light settings) to 29 s (8 atoms, 432 k-points, spin-polarised, light settings) on 4 vCPUs, summing to 2.0 min.", "r²SCAN+D3 single point with band energies (8 atoms, 864 k-points, bands at 207 k-points, spin-polarised): 42 s on 16 vCPUs (Intel Xeon).", "s-dftd3, D3 dispersion energies at several volumes (4 atoms): 1 s on 4 vCPUs (AMD EPYC).", "Together these used 27 vCPU-minutes."]}}